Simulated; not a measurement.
{"formula": "Pb4SeBr6", "space_group": "Imm2", "property": "band gap under pressure", "method": {"name": "r²SCAN+rVV10, from cells of slightly less and more volume with the shape and atoms relaxed, at 0 K", "program": "dft", "known_error": "In our tests of r²SCAN on nine mostly stiff crystals without moments, the gap's dE/d ln V was on average 1.0 eV from the measured one and its dE/dP 7 meV per GPa, though a soft crystal's error per GPa can be many times that."}, "notes": ["The slopes leave out spin–orbit coupling, which can change them.", "The remaining notes are on the crystal's structure and ground state.", "Without spin–orbit coupling, the gap in r²SCAN+rVV10 of a halide of Tl or Pb is typically about 10% too narrow.", "With spin–orbit coupling a gap in r²SCAN+rVV10 is usually too narrow, so it needn't be nearer the real one than the gap without."], "caution": "Some of these results are doubtful; see the notes after them.", "structure": {"cell": {"a": 4.332, "b": 15.765, "c": 9.859}, "sites": [["Pb", "2a", 0, 0, 0], ["Pb", "2b", 0, 0.5, 0.0315], ["Pb", "4d", 0, 0.2452, 0.7776], ["Se", "2a", 0, 0, 0.7147], ["Br", "4d", 0, 0.1189, 0.2949], ["Br", "4d", 0, 0.3102, 0.078], ["Br", "4d", 0, 0.3629, 0.4687]], "relaxed_in": "r²SCAN+rVV10", "starting_structure": "a calculated one from the Materials Project"}, "values": {"gap_slope_with_pressure_meV_per_GPa": 24.0, "gap_slope_with_log_volume_eV": -0.7, "least_direct_gap_slope_with_log_volume_eV": -0.77, "hydrostatic_bulk_modulus_GPa": 29.2}, "ground_state": {"method": "r²SCAN+rVV10", "program": "dft", "energy_above_hull_meV_per_atom": 28, "band_gap_eV": 2.28, "band_gap_with_spin_orbit_eV": 1.79, "magnetic_order": "none"}, "notes_on_the_results": {"notes": ["With 2% less and more volume (steps of 0.02 in ln V), and the shape and atoms relaxed, the pressure changes by +0.62 and −0.55 GPa, which is a bulk modulus of 29.2 GPa. Each 1% of volume changes a by 0.14%, b by 0.43% and c by 0.44%.", "The r²SCAN+rVV10 gap changes by +17 meV when squeezed and by −11 meV when stretched, so dE/d ln V is −0.70 eV and dE/dP is 24.0 meV per GPa.", "The least direct gap changes by +18 meV when squeezed and by −13 meV when stretched, so its dE/d ln V is −0.77 eV and its dE/dP is 26.3 meV per GPa.", "A small strain leads to a lower energy, so the structure may be unstable, and these results are for it with its symmetry kept.", "A slope of under 1 eV in the volume is within the method's error, so even its sign is unsure."]}, "run_times": {"this_property": ["r²SCAN+rVV10 relaxation in a fixed cell, 8 runs (11 atoms, 135 k-points): from 12 s (1 step) to 32 s (5 steps) on 16 vCPUs (AMD EPYC), summing to 3.2 min.", "r²SCAN+rVV10 single point with band energies, 3 runs (11 atoms, 40 k-points, bands at 51 k-points): 12 to 13 s each on 16 vCPUs (AMD EPYC), summing to 37 s.", "Together these used 61 vCPU-minutes."]}}